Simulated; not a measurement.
{"formula": "Ba3MgGeN4", "space_group": "Pnna", "property": "refractive index and optical absorption", "method": {"name": "r²SCAN by independent particles, moved to HSE06's gap, without excitons, local fields, phonons or spin–orbit coupling", "program": "dft", "known_error": "In our tests on 54 crystals with direct gaps over 1.2 eV, it missed the refractive index measured below the gap by 3% on average, while Abbe numbers were about a quarter too high, and absorption near the edge was often only half the measured."}, "notes": ["The onsets share the error of HSE06's gap. In our tests on 150 semiconductors to which it gave 1 to 4 eV, HSE06 missed the measured gap by 0.3 eV on average, and was up to about 1 eV too narrow in ionic ones.", "Coordinates of k are in the reciprocal axes of the conventional cell.", "The remaining notes are on the crystal's structure and ground state.", "The gap in r²SCAN is typically 20 to 30% too narrow, by our tests."], "structure": {"cell": {"a": 6.217, "b": 10.576, "c": 10.141}, "sites": [["Ba", "4c", 0.25, 0, 0.0904], ["Ba", "8e", 0.1147, 0.1558, 0.41], ["Mg", "4d", 0.6618, 0.25, 0.25], ["Ge", "4c", 0.25, 0, 0.7666], ["N", "8e", 0.0282, 0.0838, 0.6661], ["N", "8e", 0.1315, 0.6352, 0.6334]], "relaxed_in": "r²SCAN", "starting_structure": "a calculated one from the Materials Project"}, "values": {"refractive_index_at_long_wavelengths": 2.4, "electronic_permittivity": 5.78, "refractive_index_at_589_nm": 2.57, "refractive_index_at_589_nm_by_polarisation": {"along a": 2.54, "along b": 2.58, "along c": 2.58}, "birefringence_at_long_wavelengths": 0.029, "birefringence_at_589_nm": 0.042, "abbe_number": null, "onset_of_direct_absorption_at_1_per_μm_eV": 2.99, "onset_above_band_gap_eV": 0.62, "onset_of_direct_absorption_at_10_per_μm_eV": 3.33, "direct_absorption_at_589_nm_per_μm": 0, "efficiency_of_an_ideal_solar_cell_0.5_μm_thick_by_direct_absorption_percent": 4.5}, "ground_state": {"method": "r²SCAN", "program": "dft", "energy_above_hull_meV_per_atom": 0, "magnetic_order": "none"}, "notes_on_the_results": {"notes": ["Every transition is moved up by 0.56 eV, which makes the least direct gap 2.58 eV, as in HSE06. The band gap in HSE06 is 2.38 eV, and without phonons nothing is absorbed between the two.", "The transition across r²SCAN's least direct gap, at a point near k = (0, 0, 0.11), is forbidden or nearly so: its Kane energy 2|p|²/m is under 0.01 eV. The first transition at that point whose mean Kane energy is 1 eV or more lies 0.53 eV higher.", "Direct absorption that is under 1 per μm, but can still matter in a thick piece, begins at the least direct gap of 2.58 eV.", "The polarisations' onsets lie close together: their spread, from where one reaches 1 per μm to where all do, is 0.03 eV.", "Up to 10 eV, the mean ε₂, smoothed, has a peak of 6.9 at 5.4 eV.", "The mean index rises by 0.1527 from 656 to 486 nm, for an Abbe number of 10.3, which doesn't count, since the crystal absorbs at or near those wavelengths.", "Sunlight (AM1.5G) offers 7.8 mA/cm² above the band gap of 2.38 eV, of which a film 500 nm thick on a mirror, with no reflection at its front, absorbs 2.4 by direct transitions. With only the radiative loss of a perfect absorber with that gap, a film's efficiency would be 4.5%."]}, "run_times": {"this_property": ["HSE06 single point with band energies (36 atoms, 16 k-points, bands at 2 k-points): 36 s on 32 vCPUs (AMD EPYC).", "r²SCAN single point with independent-particle optics (36 atoms, 24 k-points, 191 empty bands): 15 min on 16 vCPUs (AMD EPYC).", "r²SCAN single point with independent-particle optics (36 atoms, 24 k-points, 1 k-point for the optics, 116 empty bands): 67 s on 4 vCPUs (AMD EPYC).", "Together these used 4.3 vCPU-hours."]}}